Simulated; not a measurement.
{"formula": "Sc2ZrCo4Ge4", "space_group": "Immm", "property": "relaxed structure and formation energy", "method": {"name": "r²SCAN", "program": "dft", "known_error": "On magnetic metals in our tests, it missed measured formation enthalpies by 0.08 eV per atom and volumes by 2% on average. Its competing phases and elements may have used any of our builds. Put on one zero, their energies agreed within 0.13 meV per atom in nine of ten, but about one magnetic run in fifty ended in another state."}, "notes": ["A learned potential took the relaxation's first steps, and DFT finished it. No distortion of lower symmetry was looked for, except any that an order of spins or orbitals brings, so the crystal may be unstable against one.", "The hull is built from a list of measured and predicted phases of these elements, in the same method. Most of those were relaxed by a learned potential and then loosely by DFT, which in a few left the potential's cell as it was.", "In our tests the cohesive energies of 22 transition metals missed by 0.4 eV per atom on average, and a compound carries its elements' errors in proportion.", "The states at the Fermi level are averaged over about 0.1 eV.", "A label such as Ge1 counts that element's sites, in the structure's order.", "Our list of phases has no other structure of this formula, so none was compared.", "r²SCAN puts the magnetic metals Cr, Fe and Co too low in energy beside many of their compounds, so one that has been made can seem unstable, most of all where that element is among its competing phases. In our tests, the formation energies of CoSb, Co₂P, Zr₂Co, HfCo₂, FeGe, FeSi and Cr₃Si lay about 0.1 to 0.2 eV per atom above measured ones, but those of Pt's alloys with Cr or Fe (CrPt₃, FePt, FePt₃ and Fe₃Pt) lay about as far below.", "r²SCAN can give a metal moments that are too large, or that the real one lacks, and can choose the wrong order."], "caution": "Some of these results are doubtful; see the notes after them.", "structure": {"cell": {"a": 3.925, "b": 6.541, "c": 12.913}, "sites": [["Sc", "4i", 0, 0, 0.3727], ["Zr", "2b", 0, 0.5, 0.5], ["Co", "8l", 0, 0.1884, 0.1761], ["Ge", "4g", 0, 0.302, 0], ["Ge", "4j", 0.5, 0, 0.2214]], "relaxed_in": "r²SCAN", "before_relaxation": {"source": "a calculated one from the Open Quantum Materials Database", "space_group": "Immm", "cell": {"a": 3.834, "b": 6.672, "c": 12.857}, "sites": [["Sc", "4i", 0, 0, 0.3716], ["Zr", "2b", 0, 0.5, 0.5], ["Co", "8l", 0, 0.1957, 0.1766], ["Ge", "4g", 0, 0.3032, 0], ["Ge", "4j", 0.5, 0, 0.2188]]}}, "values": {"formation_energy_eV_per_atom": -0.57, "energy_above_hull_meV_per_atom": 20, "cohesive_energy_eV_per_atom": 4.95, "band_gap_eV": 0.0, "states_at_fermi_level_per_eV_per_atom": 0.53, "unenhanced_sommerfeld_coefficient_mJ_per_K2_per_mol_of_atoms": 1.26, "density_g_per_cm3": 7.09, "volume_Å3_per_atom": 15.07, "magnetic_order": "antiferromagnetic", "kind_of_order_is_decided_in_this_method": true, "net_moment_μB_per_formula_unit": 0.0, "dimensions_of_bonding": 3, "is_polar": false, "nearest_neighbours_Å": {"Co–Ge": 2.39, "Sc–Ge": 2.77, "Zr–Ge": 2.78}, "neighbours": {"Sc": "6 Ge (2 at 2.77 and 4 at 2.87 Å), 6 Co (2 at 2.82 and 4 at 2.90 Å), 1 Sc at 3.29 Å and 2 Zr at 3.66 Å [2 more Ge at 3.49 Å]", "Zr": "6 Ge (4 at 2.78 and 2 at 2.86 Å), 8 Co at 3.25 Å and 4 Sc at 3.66 Å", "Co": "4 Ge (3 at 2.39 and 1 at 2.43 Å), 3 Co (1 at 2.46 and 2 at 2.85 Å), 3 Sc (1 at 2.82 and 2 at 2.90 Å) and 2 Zr at 3.25 Å", "Ge1": "2 Co at 2.39 Å, 1 Ge at 2.59 Å, 2 Zr at 2.78 Å and 4 Sc at 2.87 Å", "Ge2": "6 Co (4 at 2.39 and 2 at 2.43 Å), 2 Sc at 2.77 Å and 1 Zr at 2.86 Å"}, "shortest_distances_of_other_pairs_Å": {"Zr–Zr": 3.92}, "lowest_mixture_of_other_formulas": [{"formula": "Sc4Co7Ge6", "space_group": "Im-3m", "share_of_atoms": 0.343, "formation_energy_eV_per_atom": -0.536, "structure_is_from": "the Materials Project"}, {"formula": "Zr3Co4Ge4", "space_group": "Immm", "share_of_atoms": 0.333, "formation_energy_eV_per_atom": -0.59, "structure_is_from": "Alexandria"}, {"formula": "ScCoGe", "space_group": "Pnma", "share_of_atoms": 0.222, "formation_energy_eV_per_atom": -0.686, "structure_is_from": "the Materials Project"}, {"formula": "Sc4Co4Ge7", "space_group": "I4/mmm", "share_of_atoms": 0.101, "formation_energy_eV_per_atom": -0.565, "structure_is_from": "the Materials Project"}], "energy_above_that_mixture_meV_per_atom": 20}, "notes_on_the_results": {"notes": ["The formation energy is relative to hcp Sc (ferromagnetic in r²SCAN, unlike the real metal; the moments lower that metal by about 40 meV per Sc atom), ω-Zr (lower in r²SCAN than its usual form), ferromagnetic fcc Co (lower in r²SCAN than its usual form) and diamond Ge.", "In its magnetic order, a distortion shifts atoms by up to 0.01 Å, which is averaged out in the structure that is given."]}, "run_times": {"relaxation_and_ground_state": ["The learned potential PET-OMat, first guess at the structure, which DFT may not use (11 atoms): 9 s on 4 vCPUs (AMD EPYC).", "r²SCAN single point, 2 runs (11 atoms): 13 s (300 k-points, light settings) and 22 s (72 k-points, spin-polarised) on 4 vCPUs (AMD EPYC).", "r²SCAN single point, 22 runs (spin-polarised): from 11 s to 58 s (both of those: 11 atoms, 300 k-points, light settings) on 16 vCPUs, summing to 10 min.", "r²SCAN relaxation, 8 runs: from 12 s (11 atoms, 240 k-points, 6 steps) to 75 s (22 atoms, 112 k-points, spin-polarised, 6 steps) on 16 vCPUs (AMD EPYC), summing to 6.3 min.", "r²SCAN single point with band energies (22 atoms, 256 k-points, bands at 241 k-points, spin-polarised): 1.9 min on 16 vCPUs (AMD EPYC).", "Together these used 5.0 vCPU-hours."]}}